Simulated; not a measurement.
{"formula": "Zr6RuPt", "space_group": "I4/mmm", "property": "plasma frequency and Fermi velocity", "method": {"name": "r²SCAN", "program": "The DFT code and BoltzTraP2 26.3.1", "known_error": "In our tests on 28 metals, its plasma frequencies missed the measured ones by 13% in the median and were mostly too high, most of all in the magnets Fe and FeSn, at 1.7 and 2.6 times the measured."}, "notes": ["BoltzTraP2 interpolated the bands from 739 irreducible k-points. The sums over the Fermi surface are at 300 K, without spin–orbit coupling. The plasma frequency is Drude's, unscreened. All electrons are taken to have one mean free path λ, which isn't calculated. Correlations that make electrons heavier are left out."], "structure": {"cell": {"a": 4.701, "c": 14.8}, "sites": [["Zr", "4e", 0, 0, 0.2486], ["Zr", "8g", 0, 0.5, 0.1097], ["Ru", "2a", 0, 0, 0], ["Pt", "2b", 0, 0, 0.5]], "relaxed_in": "r²SCAN", "starting_structure": "a calculated one from the Alexandria database"}, "values": {"plasma_frequency_eV": 3.8, "rms_fermi_velocity_1e5_m_per_s": 3.35, "resistivity_times_mean_free_path_1e-16_ohm_m2": 12.3, "lowest_plasma_frequency_eV": 3.05, "highest_plasma_frequency_eV": 4.13, "resistivity_times_mean_free_path_along_best_axis_1e-16_ohm_m2": 10.6, "resistivity_times_mean_free_path_along_worst_axis_1e-16_ohm_m2": 18.4}, "ground_state": {"method": "r²SCAN", "program": "dft", "energy_above_hull_meV_per_atom": 82, "magnetic_order": "none"}, "notes_on_the_results": {"notes": ["The plasma frequency is 4.13 eV in the ab plane and 3.05 along c, with a root mean square of 3.80. On their own k-mesh, these sums have 1.01 states per eV and atom at the Fermi level.", "The resistivity times λ is 10.6 × 10⁻¹⁶ Ω m² in the ab plane and 18.4 along c, with a harmonic mean of 12.3."]}, "run_times": {"this_property": ["r²SCAN single point with band energies, 2 runs (8 atoms, 288 k-points): 14 s (bands at 60 k-points) and 14 s (bands at 117 k-points) on 4 vCPUs (Intel Xeon).", "r²SCAN single point with band energies, 5 runs (8 atoms, 288 k-points): from 9 s (bands at 320 k-points) to 14 s (bands at 739 k-points) on 16 vCPUs (AMD EPYC), summing to 54 s.", "BoltzTraP2, band interpolation and Boltzmann transport, 4 runs (8 atoms, 8 bands): from 4 s (60 irreducible k-points) to 7 s (739 irreducible k-points) on 4 vCPUs (AMD EPYC), summing to 20 s.", "Together these used 18 vCPU-minutes."]}}